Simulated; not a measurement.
{"formula": "Y9Pt13", "space_group": "C2/m", "property": "Bader charges", "method": {"name": "r²SCAN, with Bader's analysis of the density", "program": "our DFT code", "known_error": "In our tests on over 100 crystals, our DFT code's and VASP's mean charges of an element differed by 0.01 e in the median, and by about 0.3 e at most, in perchlorates, where our DFT code's match a calculation with all the electrons."}, "notes": ["Sites are numbered by element in the order of the structure's list, and are given only where an element's atoms differ by 0.05 e or more.", "A Bader charge is not an oxidation state: in a salt it's usually smaller, and in an alloy it also counts how the atoms share the space.", "Our own script averages the atoms' charges, and gives any maximum of the density on a bond between two like atoms of a non-metal or metalloid to those atoms.", "Electrons between the atoms, as in an electride, count as an atom's unless the density has a maximum there.", "The values leave out spin–orbit coupling."], "structure": {"cell": {"a": 11.525, "b": 9.206, "c": 10.114, "beta": 123.79}, "sites": [["Y", "2a", 0, 0, 0], ["Y", "4i", 0.0622, 0, 0.3712], ["Y", "4i", 0.4642, 0, 0.6689], ["Y", "8j", 0.2376, 0.2838, 0.1914], ["Pt", "2b", 0, 0.5, 0], ["Pt", "4f", 0.25, 0.25, 0.5], ["Pt", "4h", 0, 0.25, 0.5], ["Pt", "4i", 0.2589, 0, 0.0191], ["Pt", "4i", 0.2846, 0, 0.3285], ["Pt", "8j", 0.037, 0.2442, 0.8568]], "relaxed_in": "r²SCAN", "starting_structure": "a calculated one from the Open Quantum Materials Database"}, "values": {"mean_charges_e": {"Y": 1.78, "Pt": -1.23}, "charges_of_unlike_sites_e": {"Y1": 1.72, "Y2": 1.75, "Y3": 1.8, "Y4": 1.79, "Pt1": -0.99, "Pt2": -1.13, "Pt3": -1.32, "Pt4": -1.14, "Pt5": -1.29, "Pt6": -1.31}, "mean_basin_volumes_Å3": {"Y": 14.3, "Pt": 24.4}}, "ground_state": {"method": "r²SCAN", "program": "our DFT code", "energy_above_hull_meV_per_atom": 49, "magnetic_order": "none"}, "run_times": {"this_property": ["Our DFT code, r²SCAN single point with Bader charges (22 atoms, 216 k-points): 83 s on 16 vCPUs (Intel Xeon)."]}}